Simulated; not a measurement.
{"molecule": "YH(vinyl)2", "what": "The cross section and rate for the ionisation of hydridodivinylyttrium by electrons, with its polarisability, in the gas", "formula": "C4H7Y", "ligands": {"vinyl": "vinyl"}, "about": "Each species is calculated as one molecule in vacuum, in its lowest form found. Molecules are chosen to fill series, and some have never been made.", "note": "YH(vinyl)2 has 2 further Y–C contacts at a bonding distance (2.62 Å) and 2 further Y–H contacts at a bonding distance (2.32, 2.33 Å).", "series": ["The ions of MH(vinyl)2, in the gas", "The ions of YHX2, in the gas", "The ions of YH₃₋ₙ(vinyl)ₙ, in the gas"], "method": {"structure": "The lowest form found of the neutral, a singlet, from starts that the learned potential OrbMol-v2 proposed. It was relaxed in ωB97X-D3(BJ), in PySCF.", "cross_section": "The binary-encounter-Bethe (BEB) model of Kim and Rudd (Phys. Rev. A 50, 3954), a formula with no fitted constant, on the binding and kinetic energies of Hartree–Fock orbitals from PySCF 2.15.1. Those are in def2-TZVP. The level with the largest share (95%) of the orbital that ωB97X-D3(BJ)'s ion lacks is moved to ωB97M-V's vertical ionisation energy, as is any that lies above that, and the others keep Hartree–Fock's energies, which are often too deep. The rates depend strongly on those levels, so they're rougher than the peak. It's the total over all the ions that a collision gives, but leaves out excitation followed by autoionisation. Orbitals of like energies are listed together. Atoms beyond Ne have that basis uncontracted, and SBKJC core potentials, after Huo and Kim (Chem. Phys. Lett. 319, 576). Ionisation from those cores is left out.", "on_G₀W₀'s_levels": "The same sum, on ωB97X-D3(BJ)'s orbitals in that basis, with their binding energies from PySCF's G₀W₀ (density-fitted, by analytic continuation), and with no level moved. Each estimates a band of the photoelectron spectrum, without spin–orbit coupling, though beyond about 20 eV a real band often breaks up into satellites. Levels that DFT puts deeper than 40 eV only keep DFT's energies, and are marked so. A level's make-up is Löwdin's, in the free atoms' orbitals.", "dipole_and_polarisability": "ωB97M-V without its VV10 term, in PySCF, with all electrons in x2c-TZVPPall and diffuse functions. The polarisability is the electronic part alone, from the dipole in small static fields."}, "checks_against_measurements": ["On 1 measured peak cross section of a transition metal's compound, BEB on Hartree–Fock's levels is off by 0.30 Å² (2.0%), but that is too few to judge. BEB on G₀W₀'s levels is off by 9.7%.", "The rates, and the cross sections away from the peak, aren't checked.", "On 23 measured first photoelectron bands of transition metals' compounds (mostly closed shells), G₀W₀ is off by a mean of 0.25 eV (2.6%) and at most 0.7 eV, which passes the limit of 5% that was set beforehand. Their deeper levels aren't checked.", "On 16 measured polarisabilities (of hydrides, halides, three metallocenes and OsO4), ωB97M-V is off by a mean of 0.31 Å³ (3.6%), which passes the limit of 6% that was set beforehand, as do its trends. It had no case like this one, so this counts as unchecked."], "vertical_ionisation_energy_eV": {"ωB97M-V": 9.0, "PBE0-D3(BJ)": 8.54, "r²SCAN-D4": 8.27, "B2GP-PLYP-D3(BJ)": 8.83, "CCSD(T)": 8.91}, "Hartree–Fock_orbitals_[binding_eV,kinetic_eV,electrons]": [[9.6, 17.2, 2, "moved to the ionisation energy"], [10.1, 29.6, 2], [10.5, 28.0, 4], [10.6, 24.5, 2], [15.0, 31.5, 4], [17.1, 27.6, 4], [20.9, 33.0, 4], [27.8, 41.1, 4], [35.5, 35.7, 6], [60.6, 24.3, 2], [305.4, 435.9, 8]], "BEB_cross_section_Å²": {"10 eV": 0.241, "12 eV": 1.55, "15 eV": 3.67, "20 eV": 6.91, "30 eV": 11.2, "50 eV": 14.4, "70 eV": 14.8, "100 eV": 14.2, "200 eV": 11.0, "500 eV": 6.35, "1000 eV": 3.83}, "its_peak": {"eV": 68, "Å²": 14.8}, "BEB_rate_coefficient_for_Maxwellian_electrons_m³_per_s": {"kT = 2 eV": {"value": 7e-16, "with_the_methods'_highest_and_lowest_ionisation_energies": [7e-16, 9e-16]}, "kT = 3 eV": {"value": 4.8e-15, "with_the_methods'_highest_and_lowest_ionisation_energies": [4.8e-15, 5.7e-15]}, "kT = 5 eV": {"value": 2.7e-14, "with_the_methods'_highest_and_lowest_ionisation_energies": [2.7e-14, 2.9e-14]}, "kT = 10 eV": {"value": 1.2e-13, "with_the_methods'_highest_and_lowest_ionisation_energies": [1.2e-13, 1.3e-13]}}, "on_G₀W₀'s_levels": {"G₀W₀_levels_[binding_eV,kinetic_eV,electrons,make-up]": [[9.0, 19.9, 2, "57% H 1s"], [9.3, 32.4, 2, "63% C 2p"], [9.6, 27.1, 2, "48% C 2p, 24% H 1s"], [10.5, 26.8, 4, "90% C 2p"], [13.9, 32.2, 4, "58% C 2p, 34% H 1s"], [15.8, 28.0, 4, "65% C 2p, 27% H 1s"], [18.8, 33.9, 4, "34% C 2p, 32% H 1s"], [24.0, 41.7, 4, "62% C 2s"], [31.9, 35.5, 4, "95% Y 4p"], [32.6, 36.1, 2, "98% Y 4p"], [53.6, 24.5, 2, "96% Y 4s", "DFT's"], [279.5, 435.5, 8, "99% C 1s", "DFT's"]], "BEB_cross_section_Å²": {"10 eV": 0.398, "12 eV": 1.88, "15 eV": 4.19, "20 eV": 7.8, "30 eV": 12.4, "50 eV": 15.9, "70 eV": 16.3, "100 eV": 15.5, "200 eV": 12.0, "500 eV": 6.89, "1000 eV": 4.14}, "its_peak": {"eV": 66, "Å²": 16.3}, "BEB_rate_coefficient_for_Maxwellian_electrons_m³_per_s": {"kT = 2 eV": 8.4e-16, "kT = 3 eV": 5.6e-15, "kT = 5 eV": 3e-14, "kT = 10 eV": 1.3e-13}, "agreement": "Its first level, at 8.97 eV, is within 1% of ωB97M-V's vertical ionisation energy. Its peak is 10% above that on Hartree–Fock's levels, and its rate at kT = 3 eV is 17% above theirs."}, "in_ωB97M-V": {"dipole_moment_D": 1.73, "mean_polarisability_Å³": 13.6}, "atoms_in_ωB97X-D3(BJ)_Å": "Y 0.000 0.000 0.000; H 1.301 1.503 -0.280; C -1.534 0.550 -2.053; C -2.108 0.247 -0.882; H -0.442 0.748 -2.157; H -2.026 0.679 -3.016; H -3.187 0.113 -0.899; C 1.722 -1.944 -0.354; C 0.855 -2.028 0.662; H 1.863 -1.014 -0.952; H 2.407 -2.716 -0.703; H 0.832 -2.976 1.195", "run_times": ["ωB97X-D3(BJ) relaxations of a neutral species, with its vibrations, and its single points in four functionals and with spin–orbit coupling, and its ions at that structure, its Hartree–Fock orbitals and its dipole in small fields, in PySCF (12 atoms): 469 s on 8 vCPUs (AMD EPYC).", "ωB97X-D3(BJ) single points of a neutral and its cation, with the neutral's Hartree–Fock orbitals and G0W0 levels, in PySCF (12 atoms): 58 s on 4 vCPUs (AMD EPYC)."]}